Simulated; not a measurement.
{"formula": "Fe2VSn", "space_group": "Fm-3m", "property": "the formation energy and the cohesive energy", "method": {"name": "the RPA on formation and cohesion, starting from the crystal as relaxed in r²SCAN", "program": "VASP 6.6.1", "as_run": ["VASP calculated the energy by the RPA, with exact exchange, on r²SCAN's orbitals, for the structure that r²SCAN relaxed, and moved no atom."], "by_quantity": ["formation energy: RPA; from white Sn"], "in_general": "Exact exchange plus correlation in the random-phase approximation (RPA), on r²SCAN's orbitals, for the relaxed crystal, its elements and most free atoms, without vibrations. It takes metals and magnets. In our tests it missed 41 measured formation enthalpies by 0.05 eV per atom on average, and r²SCAN by 0.07. Twelve light insulators' cohesive energies were 0.1 to 0.4 eV per atom below the measurements in Goldzak et al. (2022). VASP gives the exchange and correlation energies. In a second check, our DFT code repeats them for the crystal and most elements, but no free atom. Our own scripts combine and extrapolate runs with several cutoffs, k-meshes, boxes and frozen cores.", "caveats": ["In our two tests on magnetic alloys the RPA was no surer than r²SCAN: both came within 0.02 eV per atom of CoPt's measured formation enthalpy, and bound FePt about 0.1 too strongly.", "The error is judged from the changes with the k-mesh and from tests against a second program. It leaves out the RPA's own error.", "The RPA's orbitals, r²SCAN's and not PBEsol's, were chosen here partly because they matched measured energies and volumes slightly better, in tests that may have included this crystal."]}, "notes": ["VASP calculated the energy by the RPA, with exact exchange, on r²SCAN's orbitals, for the structure that r²SCAN relaxed, and moved no atom.", "In our two tests on magnetic alloys the RPA was no surer than r²SCAN: both came within 0.02 eV per atom of CoPt's measured formation enthalpy, and bound FePt about 0.1 too strongly.", "The energy of Fe₂VSn is raised by an estimated 0.01 eV per atom, in step with its pure elements' when their magnetism is taken from PBEsol's orbitals, which give truer moments.", "Each code has its own such shift, which cancels in a formation energy as far as the atoms keep their elements' moments.", "The error is judged from the changes with the k-mesh and from tests against a second program. It leaves out the RPA's own error. The calculations went as far as 48 k-points for Fe₂VSn."], "structure": {"cell": {"a": 6.038}, "sites": [["Fe", "8c", 0.25, 0.25, 0.25], ["V", "4a", 0, 0, 0], ["Sn", "4b", 0.5, 0.5, 0.5]], "relaxed_in": "r²SCAN", "starting_structure": "a measured one from the Crystallography Open Database"}, "values": {"formation_energy_by_the_RPA_in_eV_per_atom": "-0.05 (from white Sn)", "cohesive_energy_by_the_RPA_in_eV_per_atom": null}, "notes_on_the_results": {"notes": ["Formation energy by the RPA: −0.05 ± 0.05 eV per atom, from ferromagnetic bcc Fe (space group Im-3m), bcc V (space group Im-3m) and white Sn (space group I4_1/amd), whose energies were found beforehand. r²SCAN makes the moments of metallic Fe too large, so the magnetic part of its energy is the RPA's on PBEsol's orbitals, which in VASP raises the metal's energy by 0.03 eV for each Fe atom. Solid Fe, V and Sn are as r²SCAN+rVV10 relaxed them.", "r²SCAN itself gives a formation energy of 0.044 eV per atom, from grey Sn (space group Fd-3m).", "There is no cohesive energy by the RPA, since this set-up has no energy for a free atom of V. r²SCAN itself gives a cohesive energy of 4.27 eV per atom.", "Fe₂VSn was run with spin, in the magnetic order that it was relaxed in, and r²SCAN's orbitals give it up to 2.2 μB on an atom."], "on_the_method": {"uncertainty_of_the_calculation": {"formation energy": "0.05 eV per atom"}}}, "run_times": {"this_calculation": ["Choice of k-meshes: 1 s on 4 vCPUs (Intel Xeon).", "VASP, r²SCAN ground state, 2 runs (8 atoms, spin-polarised): 89 s (2×2×2 k-mesh) and 31 min (3,888 k-points) on 16 vCPUs (AMD EPYC).", "VASP, RPA@r²SCAN total energy with its ground state (8 atoms, 2×2×2 k-mesh, 460 eV cutoff, all bands, 307 eV response cutoff, spin-polarised): 53 min on 32 vCPUs (Intel Xeon).", "VASP, EXX@r²SCAN energy with its ground state, 2 runs (8 atoms, 18 k-points, spin-polarised): 3.5 to 4.5 min each on 16 vCPUs (Intel Xeon).", "VASP, RPA@r²SCAN total energy at reduced cutoffs with its ground state (8 atoms, 2×2×2 k-mesh, 380 eV cutoff, bands to 220 eV, 150 eV response cutoff, spin-polarised): 5.9 min on 16 vCPUs (AMD EPYC).", "VASP, RPA@r²SCAN total energy at reduced cutoffs with its ground state, 2 runs (8 atoms, 380 eV cutoff, bands to 220 eV, 150 eV response cutoff, spin-polarised): 17 min (3×3×3 k-mesh) and 49 min (48 k-points) on 32 vCPUs (AMD EPYC).", "Together these used 75 vCPU-hours."]}}